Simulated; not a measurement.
{"formula": "BaTiSeS2", "space_group": "C222_1", "property": "optical response and colour of a metal", "method": {"name": "r²SCAN", "program": "our DFT code", "known_error": "In our tests on 21 metals, its reflectance near 633 nm missed the measured one by 4 percentage points in the median, but by 19 to 28 in copper, TiN and AuAl₂, and in an earlier test by 38 in VN."}, "notes": ["The spectrum is that of independent particles, without local fields or spin–orbit coupling. The free electrons' damping isn't calculated, but taken as 0.1 eV. The transitions between bands are smeared by 0.1 eV, and their lifetimes, which would smooth peaks and dips, are left out.", "A reflectance is a flat surface's at normal incidence, and the colour is that of its mirror reflection in daylight. They and ε are means over polarisations. The film is free-standing and has that mean ε, and the sunlight is AM1.5G. The sphere is far smaller than the wavelength, and a value for a range is a mean over photon energy. The dip is the lowest clear local minimum from 390 to 750 nm, and its place is only rough."], "caution": "Some of these results are doubtful; see the notes after them.", "values": {"unscreened_plasma_energy_of_free_electrons_eV": null, "polarisation_of_plasmon_and_onset": "none, as they are those of the mean ε", "lowest_plasmon_eV": null, "interband_onset_eV": 0.5, "reflectance_percent": {"450 nm": 29, "550 nm": 32, "633 nm": 32, "650 nm": 32}, "permittivity_at_633_nm": {"ε1": 11, "ε2": 6.2}, "dip_in_reflectance": {"wavelength_nm": 480, "reflectance_percent": 28}, "interband_ε2": {"0.5 eV": 1.0, "0.75 eV": 5.9, "1 eV": 9.5, "1.25 eV": 3.4, "1.5 eV": 2.2, "2 eV": 6.6, "3 eV": 6.4, "5 eV": 5.5}, "colour_CIELAB": {"L*": 63, "a*": 1, "b*": 4, "C*": 5}, "sunlight_absorbed_by_an_opaque_piece_percent": 69, "daylight_through_a_10_nm_film_percent": 48, "width_of_hyperbolic_range_eV": 0.0, "absorption_of_a_small_sphere_in_water_um2_per_um3": {"400 to 700 nm": 9.9, "700 to 1350 nm": 3.4}, "mean_interband_ε2_from_800_to_2500_nm": 5.0}, "structure": {"cell": {"a": 6.882, "b": 12.017, "c": 5.902}, "sites": [["Ba", "4b", 0, 0.1681, 0.25], ["Ti", "4a", 0.5408, 0, 0], ["Se", "4b", 0, 0.6745, 0.25], ["S", "8c", 0.2469, 0.4243, 0.261]], "relaxed_in": "r²SCAN", "starting_structure": "a calculated one, made by putting other elements into a structure from the Materials Project or the Crystallography Open Database and relaxing it with the learned potential PET-OMat"}, "ground_state": {"method": "r²SCAN", "program": "our DFT code", "energy_above_hull_meV_per_atom": 9, "magnetic_order": "none"}, "repeats": [{"of": "a metal's optical spectrum", "report": ["Where the record gives no value, any figure that this repeat has for it isn't a value either.", "Optical spectrum by independent particles, in VASP with r²SCAN, on the structure that r²SCAN relaxed in our DFT code, without local fields or spin–orbit coupling. It takes from our DFT code what the highest bands add to ε₁. The free electrons' damping isn't calculated, but taken as 0.1 eV. VASP smears the transitions by 0.25 eV, against 0.1 in our DFT code, so more of the lowest ones' absorption can show at 0.5 eV.", "It is a semimetal, whose few free carriers depend on how the Fermi level is smeared. Their plasma energy comes out about 0.5 eV (0.4 along a, 0.5 along b and 0.6 along c), which is too rough to count as a value, and the plasmon gets none either.", "The transitions between bands give a mean ε₂ of 1.8 at 0.5 eV, 6.8 at 1 eV, 6.2 at 2 eV, 6.3 at 3 eV and 5.6 at 5 eV. Up to 8 eV, it has peaks of 7.0 at 0.9 eV, 6.9 at 2.2 eV, 7.8 at 3.9 eV and 6.5 at 5.9 eV. It first reaches 1 at 0.40 eV.", "At 633 nm (1.96 eV) the mean ε is 10 + 5.9i, which carries no surface plasmon at this wavelength, so that the quality −ε₁/ε₂ counts as 0, and a flat surface reflects 32%, as a mean over polarisations. By axis it reflects 28% along a, 34% along b and 33% along c, a contrast of 6 points.", "It reflects 29% at 450 nm, 31% at 550 nm and 31% at 650 nm. In daylight that is a lightness L* of 62, with a* = 0 (red is positive and green negative) and b* = 3 (yellow is positive and blue negative), for a chroma of 3.", "An opaque piece absorbs 70% of sunlight (AM1.5G), and a free film 10 nm thick, with its ε averaged over directions, would pass 49% of daylight.", "A sphere of it in water, far smaller than the wavelength, has a cross-section for absorption, in μm² for each μm³, of 9.8 from 400 to 700 nm and 3.4 from 700 to 1350 nm, as means over photon energy. It has no strong, clear peak between 0.5 and 5 eV, but rises to 40 by 5 eV. The sphere's plasmon needs ε₁ near −3.5 and a small ε₂.", "From 800 to 2500 nm the transitions between bands give a mean ε₂ of 4.7. Within that range their ε₂ is 1.8 at 0.5 eV, 5.5 at 0.75 eV, 6.8 at 1 eV, 4.4 at 1.25 eV and 2.8 at 1.5 eV.", "From 6.37 eV to 7.56 eV, ε₁ is negative for one polarisation and positive for another. But to count as hyperbolic it has to be larger in size than ε₂ in both, and no such range is 0.05 eV wide. Within that stretch it comes nearest at 6.77 eV, where ε is −0.70 + 5.6i along a, 0.20 + 4.8i along b and 0.66 + 5.1i along c.", "These values are from the mean of the spectra on several k-meshes, whose plasma energies are 0.5, 0.5 and 0.5 eV."]}], "notes_on_the_results": {"notes": ["In this method it is a semimetal, whose few free carriers depend on how the Fermi level is smeared. Their plasma energy comes out under 0.1 eV, which is too rough to count as a value, and the plasmon gets none either.", "Up to 8 eV, the mean ε₂ of the transitions between bands has local peaks of 11 at 0.9 eV, 7.5 at 2.2 eV, 8.7 at 4.0 eV and 6.6 at 6.0 eV. It first reaches 1 at 0.50 eV.", "At 633 nm, depending on the polarisation, it reflects 28% along a, 35% along b and 35% along c, a contrast of 8 points by the unrounded values.", "Between 0.5 and 5 eV, a small sphere of it in water absorbs with its most prominent peak at 1.21 eV, where its cross-section for each volume is 6.2 μm² per μm³ and ε is 0.11 + 6.7i for the polarisation that absorbs most. By 5 eV that cross-section has risen further, to 39. The sphere's plasmon needs ε₁ near −3.5 and a small ε₂.", "From 6.32 eV to 6.92 eV, ε₁ is negative for one polarisation and positive for another, and that is the widest of several such stretches. But to count as hyperbolic it has to be larger in size than ε₂ in both, and no such range is 0.05 eV wide. Within that stretch it comes nearest at 6.77 eV, where ε is −0.81 + 5.7i along a, 0.35 + 4.9i along b and 0.82 + 5.4i along c.", "The remaining notes are on the crystal's structure and ground state.", "The ground state's bands, in r²SCAN, touch or overlap only slightly, and that functional can close a real gap."]}, "run_times": {"this_property": ["Our DFT code, r²SCAN single point with independent-particle optics (10 atoms, 256 k-points, 88 empty bands): 26 min on 4 vCPUs (AMD EPYC)."]}}